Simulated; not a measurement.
{"formula": "Ba2LaInSe4", "space_group": "P2/m", "property": "orbital make-up of the electronic states", "method": {"name": "r²SCAN+rVV10, with Löwdin's projections of the states", "program": "our DFT code", "known_error": "In our tests on 61 crystals, our DFT code and VASP agreed within 0.05 eV on a centre and 1 point on a share nine times in ten, but another choice of orbitals often changes a share by 10 to 60% of itself, and typically moves a centre by 0.1 eV, or by 0.3 for an early metal's d and 0.7 for a metal's p."}, "notes": ["Our DFT code projects the states on free atoms' orbitals, made orthogonal by Löwdin's method, and our own script averages over energy, so counts and shares are approximate.", "A shell's centre is the mean energy of the middle 80% of its filled states, over all its element's atoms, and its marks are the means around their 10% and 90% points. Its count includes its share of the bonds, so a formally empty shell has one too.", "Energies are from the valence-band top, and states are counted down to −12 eV, or −17 for Ba 5p, La 5d, In 5s, In 5p and Se 4p. A shell may have gaps between its marks, so its centre is a mean and needn't be a level. Weight in a distant band can pull a mark far out, and the centre too.", "The shares of the highest filled and the lowest empty state are means over any states that are degenerate with them. Those within 0.3 eV can differ, since a flatter band nearby can outweigh that state.", "The rest of the states lies in shells that aren't named, such as most elements' outer s, or in no orbital, as between the atoms. Most metals' empty p shells aren't projected on, so their neighbours' counts and shares take in part of that weight.", "The empty d shell of Ba is projected on for the shares, and not for the counts.", "The d shells of Ba and La are wide enough to take in part of the neighbours' states, so their weight in the filled states can be too high.", "The f shell of La is empty in the free atom, so its count is mixed in from other states, and its weight in the filled states depends much on the projection.", "These states are calculated without spin–orbit coupling, which would split Ba 5p, In 5p and Se 4p."], "caution": "The crystal's structure or ground state is in some doubt; see the notes after the results.", "structure": {"cell": {"a": 7.658, "b": 4.544, "c": 8.048, "beta": 108.99}, "sites": [["Ba", "1a", 0, 0, 0], ["Ba", "1f", 0, 0.5, 0.5], ["La", "1e", 0.5, 0.5, 0], ["In", "1g", 0.5, 0, 0.5], ["Se", "2m", 0.2703, 0, 0.7685], ["Se", "2n", 0.264, 0.5, 0.2341]], "relaxed_in": "r²SCAN+rVV10", "starting_structure": "a calculated one from the Alexandria database"}, "values": {"filled_shells": {"Ba 5p": {"electrons_per_atom": 6.0, "centre_eV": -13.72, "lower_mark_eV": -14.5, "upper_mark_eV": -12.3}, "La 5d": {"electrons_per_atom": 1.7, "centre_eV": null, "lower_mark_eV": null, "upper_mark_eV": -1.4}, "La 4f": {"electrons_per_atom": 0.2, "centre_eV": -2.36, "lower_mark_eV": -3.3, "upper_mark_eV": -1.1}, "In 5s": {"electrons_per_atom": 1.9, "centre_eV": -3.17, "lower_mark_eV": -5.2, "upper_mark_eV": -0.5}, "In 5p": {"electrons_per_atom": 1.1, "centre_eV": null, "lower_mark_eV": null, "upper_mark_eV": -2.3}, "Se 4p": {"electrons_per_atom": 5.0, "centre_eV": -2.81, "lower_mark_eV": -4.0, "upper_mark_eV": -1.8}}, "shares_within_0.3_eV_of_the_valence_band_top_percent": {"Se 4p": 47, "In 5s": 40, "Ba 5d": 5, "La 4f": 2, "La 5d": 2, "In 5p": 1, "the rest": 4}, "shares_within_0.3_eV_of_the_conduction_band_bottom_percent": {"La 5d": 47, "Ba 5d": 45, "Se 4p": 3, "La 4f": 2, "the rest": 3}, "shares_of_the_highest_filled_state_percent": {"Se 4p": 51, "In 5s": 40, "La 4f": 3, "Ba 5d": 2, "the rest": 4}, "shares_of_the_lowest_empty_state_percent": {"Ba 5d": 50, "La 5d": 46, "Se 4p": 1, "the rest": 3}}, "ground_state": {"method": "r²SCAN+rVV10", "program": "our DFT code", "energy_above_hull_meV_per_atom": 115, "magnetic_order": "none"}, "notes_on_the_results": {"notes": ["Part of La 5d lies far down, among the s bands, which pull its lower mark down to −11.6 eV, and can pull its centre too, which comes out at −3.83 eV, so neither is given as a value.", "Part of In 5p lies far down, among the s bands, which pull its lower mark down to −13.0 eV, and can pull its centre too, which comes out at −4.37 eV, so neither is given as a value.", "The highest energy at which Ba 5p holds most of the states is −13.12 eV, with no empty range between that and the next filled states.", "The remaining notes are on the crystal's structure and ground state.", "In r²SCAN+rVV10, a gap as narrow as this crystal's is often half the real one, or less."]}, "run_times": {"this_property": ["Our DFT code, r²SCAN+rVV10 single point with density of states, 2 runs (8 atoms, 112 k-points, 768-point k-mesh for the density of states): 33 to 34 s each on 16 vCPUs (AMD EPYC).", "Of these, the runs added for the analysis of the shells (methods run: r²SCAN+rVV10) used 8.8 vCPU-minutes.", "Of these, the runs added for the analysis of the band edges (methods run: r²SCAN+rVV10) used 9.1 vCPU-minutes.", "A calculation may also rest on runs that weren't added for it."]}}